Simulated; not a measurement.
{"formula": "InGaVF6", "space_group": "P312", "property": "Raman spectrum", "method": {"name": "harmonic modes at Γ, from force constants by displacements in r²SCAN+U, and Born charges and Raman tensors by perturbation theory in PBEsol, with Placzek's formula for a powder's areas at 532 nm and 300 K, off resonance", "program": "The DFT code, with our own scripts for the modes, their symmetries and their areas", "known_error": "In our tests on 11 magnets with a gap, ten of them with a U, half of 62 measured Raman lines were met within 1.2%, and nine in ten within 3.8%."}, "notes": ["Strongest means of largest area. Widths aren't calculated, and a narrow line may stand taller.", "At third order the DFT code takes a magnet only in a GGA without a U, whose gap is usually far too narrow, and the response may then be several times too large. So the lines' areas, the permittivity and any longitudinal frequency are unsettled, and nothing that rests on them counts as a value.", "Only a few kinds of bond are examined in naming a mode's motion, so it may also stretch others.", "The magnetic order has less symmetry than the atoms, and the modes are averaged over its domains, so any splitting that it causes is left out.", "Scattering by magnons is left out.", "The remaining notes are on the crystal's structure and ground state.", "In our tests on five chlorides and bromides, the gap in r²SCAN with a U was up to 1.5 eV too narrow. We have tested no fluoride, whose gap may be several eV too narrow.", "r²SCAN+U can choose the wrong magnetic order, or give one to a crystal that really has none."], "caution": "Some of these results are doubtful; see the notes after them.", "values": {"lines_allowed_by_symmetry": 11, "strongest_line_cm-1": null, "strongest_line_percent_of_area": null, "strongest_line_efficiency_1e-9_per_cm_per_sr": null, "total_efficiency_1e-9_per_cm_per_sr": null, "lines": [{"frequency_cm-1": 55, "symmetry": "E", "area_percent_of_strongest": null, "kinetic_energy_and_motion": "In 67%, F 18%"}, {"frequency_cm-1": 130, "symmetry": "E", "area_percent_of_strongest": null, "kinetic_energy_and_motion": "F 99%"}, {"frequency_cm-1": 198, "symmetry": "A1", "area_percent_of_strongest": null, "kinetic_energy_and_motion": "F 100%"}, {"frequency_cm-1": 217, "symmetry": "E", "area_percent_of_strongest": null, "kinetic_energy_and_motion": "F 89%"}, {"frequency_cm-1": 273, "symmetry": "E", "area_percent_of_strongest": null, "kinetic_energy_and_motion": "Ga 41%, V 30%, F 28%"}, {"frequency_cm-1": 318, "symmetry": "E", "area_percent_of_strongest": null, "kinetic_energy_and_motion": "F 96%"}, {"frequency_cm-1": 346, "symmetry": "E", "area_percent_of_strongest": null, "kinetic_energy_and_motion": "F 97%; stretches Ga–F"}, {"frequency_cm-1": 388, "symmetry": "E", "area_percent_of_strongest": null, "kinetic_energy_and_motion": "F 63%, V 34%"}, {"frequency_cm-1": 411, "symmetry": "A1", "area_percent_of_strongest": null, "kinetic_energy_and_motion": "F 100%"}, {"frequency_cm-1": 472, "symmetry": "E", "area_percent_of_strongest": null, "kinetic_energy_and_motion": "F 78%, Ga 21%; stretches Ga–F"}, {"frequency_cm-1": 504, "symmetry": "A1", "area_percent_of_strongest": null, "kinetic_energy_and_motion": "F 100%; stretches Ga–F"}], "optical_modes_by_where_symmetry_allows_them": {"Raman": "3A1", "infrared": "5A2", "Raman and infrared": "8E"}, "mean_electronic_permittivity_in_PBEsol": null}, "structure": {"cell": {"a": 5.356, "c": 5.915}, "sites": [["In", "1a", 0, 0, 0], ["Ga", "1d", "1/3", "2/3", 0.5], ["V", "1f", "2/3", "1/3", 0.5], ["F", "6l", 0.0262, 0.384, 0.3212]], "relaxed_in": "r²SCAN+U (U = 1 eV on V)", "starting_structure": "a calculated one from the Alexandria database"}, "ground_state": {"method": "r²SCAN+U", "program": "dft", "energy_above_hull_meV_per_atom": 40, "magnetic_order": "antiferromagnetic", "kind_of_order_is_decided_in_this_method": false}, "notes_on_the_results": {"notes": ["By the unsettled areas, the line of largest area, at 504 cm⁻¹ and of symmetry A1, has an efficiency of 879 × 10⁻⁹ per cm and steradian, and 57% of the area of all the transverse lines. Together, they have 1529 × 10⁻⁹ per cm and steradian.", "In the vibration at 504 cm⁻¹, with the largest move of an atom taken as 0.1 Å, the first-order changes of length include +0.10 Å for Ga–F (1.90 Å long) and −0.02 Å for V–F (2.09 Å long).", "With a least direct gap of only 0.86 eV in PBEsol, the Raman strengths are rough, and in our test a gap of 1.2 eV gave ZnO the wrong strongest line. They grow fast as a gap narrows, so any error in the gap shows in them, and a laser of 2.33 eV that is near the real gap, or above it, gives other strengths, by resonance.", "Polar modes are given at their transverse frequencies, with only the Raman area that is scattered within about 15 cm⁻¹ of those. Their longitudinal and oblique waves scatter at other frequencies, up to 509 cm⁻¹, and are left out of the lines, the total and the shares.", "A separate calculation of its harmonic spectrum, by frozen waves, found no imaginary mode at its own wavevectors.", "The remaining notes are on the crystal's structure and ground state.", "The magnetic order is undecided, since the lowest states are too close to rank with confidence.", "The gap depends on the order: in r²SCAN+U and on the same k-points, another state, with a net moment of 3.0 μB per formula unit, has a gap that is 0.07 eV narrower."]}, "run_times": {"this_property": ["r²SCAN+U finite-difference Γ-point phonons with their ground state (18 atoms, 45 k-points, spin-polarised): 4.1 min on 16 vCPUs (AMD EPYC).", "PBEsol single point, 3 runs (18 atoms, spin-polarised): from 18 s to 23 s (both of those: 36 k-points) on 4 vCPUs (Intel Xeon), summing to 61 s.", "PBEsol single point (18 atoms, 147 k-points, spin-polarised): 17 s on 16 vCPUs (Intel Xeon).", "PBEsol DFPT Raman tensors and χ⁽²⁾ with their ground state (18 atoms, 36 k-points, 288-point k-mesh for the field's response in a reduced basis, spin-polarised): 91 min on 32 vCPUs (Intel Xeon).", "PBEsol DFPT permittivity and Born charges with their ground state (18 atoms, 45 k-points, further k-points of its own for the field's response, spin-polarised): 34 s on 16 vCPUs (AMD EPYC).", "PBEsol single point with band energies, 2 runs (18 atoms, 147 k-points, spin-polarised): 20 s (bands at 16 k-points) and 37 s (bands at 112 k-points) on 16 vCPUs (Intel Xeon).", "Together these used 50 vCPU-hours."]}}